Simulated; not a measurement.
{"formula": "Mg(OH)2", "space_group": "P-3m1", "property": "band gap", "method": {"name": "HSE06, without phonons or spin–orbit coupling, but for the values that name the coupling", "program": "dft"}, "caution": "The crystal's structure or ground state is in some doubt; see the notes after the results.", "structure": {"cell": {"a": 3.134, "c": 4.612}, "sites": [["Mg", "1a", 0, 0, 0], ["O", "2d", "1/3", "2/3", 0.2249], ["H", "2d", "1/3", "2/3", 0.4333]], "relaxed_in": "r²SCAN+rVV10", "starting_structure": "a calculated one from the Materials Project"}, "values": {"band_gap_eV": 6.45, "gap_type": "direct", "valence_top_at": "Γ", "conduction_bottom_at": "Γ", "least_direct_gap_eV": 6.45, "band_gap_with_spin_orbit_eV": 6.44}, "ground_state": {"method": "r²SCAN+rVV10", "program": "dft", "energy_above_hull_meV_per_atom": 0, "band_gap_eV": 5.25, "magnetic_order": "none"}, "notes_on_the_results": {"notes": ["The gap with spin–orbit coupling is HSE06's, less the 0.01 eV that the coupling takes from the gap in r²SCAN on this structure.", "The remaining notes are on the crystal's structure and ground state.", "The crystal's relaxation began in space group C2 with 5 atoms in the primitive cell, and ended within 0.03 Å of the higher symmetry of space group P-3m1.", "Learned potentials relaxed some other structures of this formula and put them higher, and DFT didn't calculate them, so one may still be lower."], "on_the_method": {"known_error": "In our tests on 19 crystals other than halides to which it gave over 6 eV, HSE06 missed the measured gap, mostly an edge of absorption, by 0.65 eV on average, and was usually too narrow."}}, "run_times": {"this_property": ["HSE06 single point (5 atoms, 144 k-points): 5 s on 16 vCPUs (Intel Xeon).", "r²SCAN single point, 2 runs (5 atoms): 3 s (288 k-points) and 10 s (1,176 k-points) on 4 vCPUs (Intel Xeon).", "r²SCAN single point with band energies, 2 runs (5 atoms, 288 k-points): 4 s (bands at 4 k-points) and 11 s (bands at 192 k-points) on 4 vCPUs (Intel Xeon).", "r²SCAN+SOC single point with band energies (5 atoms, 288 k-points, with a search for the band edges over many further k-points): 15 s on 4 vCPUs (Intel Xeon).", "Together these used 4.2 vCPU-minutes.", "Of these, the runs added for a study of the band edges with spin–orbit coupling (methods run: r²SCAN, r²SCAN+SOC) used 2.9 vCPU-minutes.", "A calculation may also rest on runs that weren't added for it."]}}